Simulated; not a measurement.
{"formula": "Sc2V4Ga3C3", "space_group": "C2/c", "property": "orbital make-up of the electronic states", "method": {"name": "r²SCAN, with Löwdin's projections of the states", "program": "our DFT code", "known_error": "In our tests on 61 crystals, our DFT code and VASP agreed within 0.05 eV on a centre and 1 point on a share nine times in ten, but another choice of orbitals often changes a share by 10 to 60% of itself, and typically moves a centre by 0.1 eV, or by 0.3 for an early metal's d and 0.7 for a metal's p."}, "notes": ["Our DFT code projects the states on free atoms' orbitals, made orthogonal by Löwdin's method, and our own script averages over energy, so counts and shares are approximate.", "A shell's centre is the mean energy of the middle 80% of its filled states, over all its element's atoms, and its marks are the means around their 10% and 90% points. Its count includes its share of the bonds, so a formally empty shell has one too.", "Energies are from the Fermi level, and states are counted down to −17 eV. A shell may have gaps between its marks, so its centre is a mean and needn't be a level. Weight in a distant band can pull a mark far out, and the centre too.", "Densities of states are of both spins, and are converged to about 5%, except beside narrow peaks and in dips. Those at the Fermi level are averaged over about 0.1 eV, so beside a steep edge they take in its tail.", "The rest of the states lies in shells that aren't named, such as most elements' outer s, or in no orbital, as between the atoms. Most metals' empty p shells aren't projected on, so their neighbours' counts and shares take in part of that weight.", "The d shell of Sc is wide enough to take in part of the neighbours' states, so its weight in the filled states and at the Fermi level can be too high."], "caution": "The crystal's structure or ground state is in some doubt; see the notes after the results.", "structure": {"cell": {"a": 9.124, "b": 5.259, "c": 13.358, "beta": 103.55}, "sites": [["Sc", "8f", 0.0405, 0.0793, 0.8887], ["V", "8f", 0.1098, 0.4049, 0.0766], ["V", "8f", 0.2298, 0.4224, 0.4235], ["Ga", "4e", 0, 0.4419, 0.25], ["Ga", "8f", 0.2378, 0.1518, 0.2522], ["C", "4c", 0.25, 0.25, 0], ["C", "8f", 0.0866, 0.26, 0.4999]], "relaxed_in": "r²SCAN", "starting_structure": "a calculated one from the Open Quantum Materials Database"}, "values": {"filled_shells": {"Sc 3d": {"electrons_per_atom": 1.9, "centre_eV": -2.56, "lower_mark_eV": null, "upper_mark_eV": -0.4}, "V 3d": {"electrons_per_atom": 3.8, "centre_eV": -2.59, "lower_mark_eV": -6.3, "upper_mark_eV": -0.5}, "Ga 4s": {"electrons_per_atom": 1.1, "centre_eV": -7.1, "lower_mark_eV": -9.9, "upper_mark_eV": -3.2}, "Ga 4p": {"electrons_per_atom": 2.5, "centre_eV": -3.47, "lower_mark_eV": null, "upper_mark_eV": -1.2}, "C 2p": {"electrons_per_atom": 3.3, "centre_eV": -4.03, "lower_mark_eV": -5.3, "upper_mark_eV": -2.6}}, "states_at_the_fermi_level_per_eV_per_atom": 0.55, "mean_states_per_eV_per_atom_in_ranges_from_the_fermi_level": {"−1.5 to 0 eV": 0.44, "−0.3 to 0 eV": 0.44, "0 to 0.3 eV": 0.64, "0 to 1.5 eV": 0.62}, "shares_at_the_fermi_level_percent": {"V 3d": 67, "Sc 3d": 18, "Ga 4p": 7, "C 2p": 3, "Ga 4s": 1, "the rest": 4}, "states_at_the_fermi_level_per_eV_per_atom_of_its_element": {"Sc 3d": 0.6, "V 3d": 1.09, "Ga 4s": 0.033, "Ga 4p": 0.14, "C 2p": 0.062}}, "ground_state": {"method": "r²SCAN", "program": "our DFT code", "energy_above_hull_meV_per_atom": 0, "magnetic_order": "ferromagnetic", "kind_of_order_is_decided_in_this_method": false}, "notes_on_the_results": {"notes": ["Part of Sc 3d lies far down, among the s bands, which pull its lower mark down to −7.8 eV, so that isn't given as a value.", "Part of Ga 4p lies far down, among the s bands, which pull its lower mark down to −8.2 eV, so that isn't given as a value.", "Within 1.5 eV of the Fermi level the density of states, per eV and atom and averaged over about 0.1 eV, is highest (0.73) at the lower end of that range. Within 1.5 eV of the Fermi level it is lowest (0.38) at −0.85 eV.", "The remaining notes are on the crystal's structure and ground state.", "The magnetic order is undecided, since the lowest states are too close to rank with confidence. DFT often gives a metal weak moments that the real one lacks, so this one's may not be real."]}, "run_times": {"this_property": ["Our DFT code, r²SCAN single point with density of states (24 atoms, 8×8×8 k-mesh, 15×15×15 k-mesh for the density of states, spin-polarised): 8.2 min on 16 vCPUs (AMD EPYC)."]}}